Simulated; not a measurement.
{"fragment": "RhF6", "formula": "RhF6", "covered_by": "Cl*, 12 in the cell, or 7.6 a nm²", "face": "MnP-type RhSi(011)", "about": "Part of a network of reactions for the thermal atomic layer deposition of RhSi on itself. The slab was cut from the crystal at rev-vdW-DF2's lattice (a = 5.570, b = 3.107, c = 6.393 Å), and is 7.0 Å thick, with its lowest 50% of atoms held and Si outermost. In rev-vdW-DF2 it had the lowest surface energy of 38 endings of 9 low-index faces that aren't polar, each in its smallest cell, at chemical potentials midway between those of the film's equilibria with its two neighbouring solids. In rev-vdW-DF2's tests of this slab with Cl, CO and an adatom, a finer k-mesh than the energies' moved an energy of adsorption by up to 0.02 eV (1.2%), and more held layers by 0.05 eV (3.8%), where the percentages are of those energies' mean size. The film is taken to be this form of the crystal, though it may grow in another, or be amorphous.", "method": "Plane-wave PAW DFT in our DFT code. rev-vdW-DF2 made the structures and vibrations, from starts that learned potentials proposed, and r²SCAN+rVV10, optB88-vdW and RPBE are single points on those structures. optB88-vdW is close kin to rev-vdW-DF2, so their agreement shows little. RPBE has no dispersion, so it binds large fragments too weakly, to the slab and to each other. A star marks what is adsorbed. Energies are electronic, with no zero-point energy unless they say so. PET-MAD ran with D3 dispersion. The slab is Rh48Si48, with its lowest 48 atoms held, in a cell of 1.58 nm² by 25 Å, with a dipole correction. Its k-mesh is 2×2 shifted for structures and 2×2 shifted for energies, which are extrapolated from a Gaussian smearing of 0.2 eV. Each energy had a search for lower electronic states. rev-vdW-DF2's also tested for a magnet, and the other methods have spin only where it found one. In a bond or a structure the slab's atoms are marked (s) and the layer's (l), and z is from the slab's highest atom under the layer alone. Atoms count as bonded within 1.22 times the sum of their covalent radii plus 0.1 Å, and hollows of different stacking aren't told apart. Wavenumbers are with the slab held still, so by the reduced mass the stretch of a bond to one of its atoms is too low, by up to about half where that atom is much the lighter. The layer is held still too, so the stretch of a heavy atom's bond to one of its light atoms can be several times too low. The layer's copies are spectators, and whatever the equation names is added to them. Every structure has that same count, which stay whole on the slab but are arranged anew, and its energy is taken against the layer alone, as its own search arranged it, which needn't be the lowest way. What is added can squeeze the spectators into the rest of a small cell, which can cost more than on a wide face at this coverage. Only a metal atom that is added, bare or in a complex, may bond to spectators, and not if one of its ligands is their like. Any other bond to one counts as another species, and so as another step. Whether such a layer would form, or last at a process's temperature, isn't tested here.", "the_layer_alone_in_rev-vdW-DF2": {"copies_by_their_bonds": {"Cl to 1 Si": 8, "Cl to 2 Rh": 4}}, "known_errors": ["Against 9 binding energies of H, O and small molecules on Ru, Rh and Ir, derived from measurements, the mean absolute error was 0.33 eV (29% of the mean size) in rev-vdW-DF2, 0.49 (43%) in r²SCAN+rVV10, 0.33 (29%) in optB88-vdW and 0.29 (25%) in RPBE. In rev-vdW-DF2, all of them were too strong. RPBE's error is mostly that of NH₃ and two alkanes, which it binds too weakly or not at all. In rev-vdW-DF2, 7 differences between them of over 0.2 eV (0.61 on average) were 25% off, and 100% had the right sign. So rev-vdW-DF2 missed our pass mark (0.2 eV and 25%, with differences under 50% off and 85% right in sign). Trends between faces are barely tested. No measured case had a halogen, a precursor or a large ligand, or was on Mo or a compound.", "In all 26 whole reactions that were checked against tabulated enthalpies (of metal halides, carbonyls and RuO₄), all four methods put the way from the gaseous precursor to the film too far uphill, by a mean 1.6 to 1.9 eV a molecule (47% to 57% of the mean size). Their spread doesn't show this error, and how it's shared among the steps is unknown.", "That check is of clean faces. Among spectators only two values were checked, water's binding among O on Ru and CO's barrier to burning among O on Rh (with 0.44 of a layer, against the measured 0.5), and the mean absolute error was 0.18 eV (20% of the mean size) in rev-vdW-DF2, 0.33 (37%) in r²SCAN+rVV10, 0.18 (21%) in optB88-vdW and 0.27 (30%) in RPBE. These are too few for a pass.", "A lower arrangement may exist. A fragment that is no step's reactant has seldom had such a start.", "Of 161 random states and tops on covered faces, a search twice as long from another seed found one lower by over 0.1 eV for 29 (18%), by 1.12 eV at most, and only a higher one for 25. It found one for 1 of the 2 that had none.", "In 14 random cases with no spin in the narrower cells, VASP's r²SCAN+rVV10 gave the saddles' heights over their two ends within 0.008 eV of this program's on average (1.0% of their mean size), and 0.04 eV at worst."], "search": "The learned potential PET-MAD relaxed 56 starts, and then 32 changes to the lowest. The starts brought the free molecule down onto the layer or into a hole in it, or took its poses from the clean face, so a lower form may lie behind a barrier. Some were set aside, as it broke up (7 starts); one of the slab's atoms left its site (1 start). Another learned potential relaxed the lowest again. DFT relaxed 4 of the proposed structures.", "reaction": "RhF6(g) → RhF6*", "its_energy_eV": {"covered": {"rev-vdW-DF2": -4.48, "r²SCAN+rVV10": -4.99, "optB88-vdW": -4.66, "RPBE": -2.49, "range": "2.50 eV, 60% of their mean size (0.51 eV without RPBE)", "signs": "agree"}, "clean": {"rev-vdW-DF2": -6.28, "r²SCAN+rVV10": -6.87, "optB88-vdW": -6.59, "RPBE": -5.44}}, "rise_from_the_clean_face_eV": {"rev-vdW-DF2": 1.8, "r²SCAN+rVV10": 1.88, "optB88-vdW": 1.93, "RPBE": 2.95, "range": "1.15 eV, 54% of their mean size (0.13 eV without RPBE)", "signs": "agree"}, "in_rev-vdW-DF2": {"bonded": "F to 1 Si (×2); F to 1 Rh", "bonded_on_the_clean_face": "F to 1 Si (×2); F to 1 Rh", "bonds_to_the_slab_Å": {"F5–Si(s)": [1.66], "F6–Si(s)": [1.67], "F7–Rh(s)": [2.23]}, "own_bonds_Å": {"Rh1–F2": 1.86, "Rh1–F3": 1.87, "Rh1–F4": 1.86, "Rh1–F5": 2.23, "Rh1–F6": 2.24, "Rh1–F7": 1.99}, "bader_charge_e": -1.97, "bader_charges_e": {"Rh1": 1.73, "F2": -0.48, "F3": -0.49, "F4": -0.48, "F5": -0.82, "F6": -0.82, "F7": -0.62}, "work_function_eV": {"the_layer_alone": 6.03, "with_it": 6.94}, "moment_of_the_cell_μB": 0.67, "to_the_nearest_spectators_Å": ["F6–Cl(l) 2.94", "F5–Cl(l) 2.94", "F7–Cl(l) 3.07"], "structure_Å": "Rh1 0.00 0.00 2.67; F2 -0.22 -1.65 3.52; F3 -1.05 0.94 3.90; F4 1.61 0.41 3.51; F5 -1.84 -0.61 1.58; F6 0.35 1.92 1.59; F7 0.97 -0.91 1.19; Si(s) -1.92 -0.64 -0.08; Si(s) 0.47 2.06 -0.07; Rh(s) 0.33 -0.26 -0.85; Cl(l) 3.24 2.15 1.07; Cl(l) -2.95 2.07 1.08; Cl(l) 2.48 -3.45 2.02"}, "doubts": ["Some of these results are doubtful; see the notes after them."], "notes_on_the_results": {"doubts": ["In rev-vdW-DF2 1 of 4 starts of RhF6* didn't stay as they were. The lowest of those became RhF4* + 2 F*, 0.48 eV below the given state, which may be short-lived.", "On PET-MAD 8 of 56 starts of RhF6* broke up, so it may split where it reaches the slab, as most of those starts put it in a ready hole in the layer. Its state is only the lowest that stayed whole.", "On PET-MAD 75 of 112 starts of RhF6* on the clean face broke up, so it may split as it lands. Its state is only the lowest that stayed whole."]}, "run_times": ["a search for a fragment's layers with the learned potential PET-MAD (116 atoms): 2,883 s on 16 vCPUs (AMD EPYC).", "anneals by molecular dynamics, and relaxations with a learned potential, and not DFT (108 atoms): 26 s on one shared H100.", "relaxations with a learned potential, and not DFT, 2 runs (108 to 115 atoms): 1 s each on one shared H100.", "rev-vdW-DF2 relaxation of a slab in our DFT code, 9 runs (108 to 115 atoms): 94 to 1,115 s each on 16 vCPUs (AMD EPYC, Intel Xeon).", "rev-vdW-DF2 single point on a slab in our DFT code, with a search for lower electronic states, 4 runs (108 to 115 atoms): 34 to 386 s each on 16 vCPUs (AMD EPYC, Intel Xeon).", "a search for a fragment's poses with the learned potential PET-MAD (103 atoms): 1,405 s on 16 vCPUs (AMD EPYC).", "a search for a fragment's poses among spectators with the learned potential PET-MAD (115 atoms): 460 s on 16 vCPUs (AMD EPYC).", "r²SCAN+rVV10 single point on a slab in our DFT code, with a search for lower electronic states, 2 runs (108 to 115 atoms): 386 to 856 s each on 16 vCPUs (Intel Xeon).", "optB88-vdW single point on a slab in our DFT code, with a search for lower electronic states, 2 runs (108 to 115 atoms): 28 to 679 s each on 16 vCPUs (AMD EPYC, Intel Xeon).", "RPBE single point on a slab in our DFT code, with a search for lower electronic states, 2 runs (108 to 115 atoms): 33 to 218 s each on 16 vCPUs (AMD EPYC).", "rev-vdW-DF2 force constants of an adsorbate by finite differences in our DFT code, 2 runs (115 atoms): 1,003 to 1,212 s each on 16 vCPUs (AMD EPYC, Intel Xeon)."]}